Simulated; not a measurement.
{"formula": "Ca2Pd3Ge", "space_group": "R-3m", "property": "optical response and colour of a metal", "method": {"name": "r²SCAN", "program": "dft", "known_error": "In our tests on 21 metals, its reflectance near 633 nm missed the measured one by 4 percentage points in the median, but by 19 to 28 in copper, TiN and AuAl₂, and in an earlier test by 38 in VN."}, "notes": ["The spectrum is that of independent particles, without local fields or spin–orbit coupling. The free electrons' damping isn't calculated, but taken as 0.1 eV. The transitions between bands are smeared by 0.1 eV, and their lifetimes, which would smooth peaks and dips, are left out.", "A reflectance is a flat surface's at normal incidence, and the colour is that of its mirror reflection in daylight. They and ε are means over polarisations. The film is free-standing and has that mean ε, and the sunlight is AM1.5G. The sphere is far smaller than the wavelength, and a value for a range is a mean over photon energy.", "The lowest plasmon is taken as the first energy at which ε₁ rises through zero with an ε₂ under 2, or under 5 if that zero is sharp. The strongest peak of energy loss can lie far higher. Over 8 eV ε₁ often grazes zero, so the plasmon can be many eV wide, and another zero could have counted. Its energy hasn't been tested against measurement."], "structure": {"cell": {"a": 5.605, "c": 12.356}, "sites": [["Ca", "6c", 0, 0, 0.3717], ["Pd", "9d", 0.5, 0, 0.5], ["Ge", "3a", 0, 0, 0]], "relaxed_in": "r²SCAN", "starting_structure": "a calculated one from the Materials Project"}, "values": {"unscreened_plasma_energy_of_free_electrons_eV": 4.22, "least_unscreened_plasma_energy_over_polarisations_eV": 3.53, "polarisation_of_plasmon_and_onset": "along c", "lowest_plasmon_eV": 10.62, "interband_onset_eV": null, "reflectance_percent": {"450 nm": 51, "550 nm": 62, "633 nm": 65, "650 nm": 64}, "permittivity_at_633_nm": {"ε1": -9.2, "ε2": 15}, "interband_ε2": {"0.5 eV": 40, "0.75 eV": 47, "1 eV": 56, "1.25 eV": 34, "1.5 eV": 23, "2 eV": 14, "3 eV": 7.0, "5 eV": 6.0}, "plasmonic_quality_−ε1/ε2_at_633_nm": 0.63, "colour_CIELAB": {"L*": 83, "a*": -2, "b*": 10, "C*": 10}, "sunlight_absorbed_by_an_opaque_piece_percent": 37, "daylight_through_a_10_nm_film_percent": 35, "width_of_hyperbolic_range_eV": 0.0, "absorption_of_a_small_sphere_in_water_um2_per_um3": {"400 to 700 nm": 26, "700 to 1350 nm": 5.1}, "mean_interband_ε2_from_800_to_2500_nm": 42}, "ground_state": {"method": "r²SCAN", "program": "dft", "energy_above_hull_meV_per_atom": 0, "magnetic_order": "none"}, "notes_on_the_results": {"notes": ["The free electrons' plasma energy is 4.22 eV (3.5 across c and 5.3 along c). The plasmon is given for light polarised along c, where the crystal conducts best. That polarisation's ε₁ first rises through zero at 0.75 eV, but with an ε₂ of 64 that is too damped to count as a plasmon. The lowest zero that is sharp, or has little loss, is the plasmon at 10.62 eV.", "Up to 8 eV, the mean ε₂ of the transitions between bands has a local peak of 55 at 1.0 eV. For light polarised along c, the ε₂ of the transitions between bands is already over 1 at 0.3 eV, the lowest energy that is looked at, so no onset is given. A clear window, in which it stays under 1 just above the plasmon, is looked for only where the plasmon lies under 5 eV.", "At 633 nm, by axis, ε is −3.5 + 17i across c and −21 + 9.9i along c. Depending on the polarisation, it reflects 55% across c and 84% along c, a contrast of 28 points by the unrounded values.", "The absorption of a small sphere of it in water has no strong, clear peak between 0.5 and 5 eV, but rises to 68 μm² per μm³ by 5 eV. The sphere's plasmon needs ε₁ near −3.5 and a small ε₂.", "From 6.95 eV to 8 eV, the highest that is looked at, ε₁ is negative for one polarisation and positive for another, and that is the widest of several such stretches. But to count as hyperbolic it has to be larger in size than ε₂ in both, and no such range is 0.05 eV wide. Within that stretch it comes nearest at 7.84 eV, where ε is 0.62 + 3.1i across c and −1.1 + 3.6i along c."]}, "run_times": {"this_property": ["r²SCAN single point with independent-particle optics (6 atoms, 676 k-points, 59 empty bands): 39 min on 4 vCPUs (Intel Xeon)."]}}